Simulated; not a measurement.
{"formula": "Cu3TaTe4", "space_group": "P-43m", "property": "electronic permittivity and Born charges", "method": {"name": "HSE06 perturbation theory, with the ions held, on the structure from r²SCAN+rVV10", "program": "dft", "known_error": "In our tests of HSE06 on 19 crystals without moments, the electronic permittivity was typically 2% from the measured one, and at worst 35% too low."}, "notes": ["The indices and the reflectance, at normal incidence, hold well below the gap and above the vibrations, and the polarisability is by Clausius and Mossotti's relation.", "Tensors have x along a and y in the plane of a and b, and a Born tensor is that of the atom at its site's listed position, with a row for each direction of the field.", "The structure's stability wasn't tested in HSE06.", "The values leave out spin–orbit coupling.", "The remaining notes are on the crystal's structure and ground state.", "r²SCAN+rVV10 puts Cu's and Ag's filled d levels too high, so such a compound's gap is typically 0.6 to 1.1 eV too narrow, and can close."], "caution": "Some of these results are doubtful; see the notes after them.", "values": {"electronic_permittivity": 7.98, "refractive_index": 2.82, "principal_refractive_indices": [2.824, 2.824, 2.824], "birefringence": 0.0, "reflectance_below_the_gap": 0.228, "electronic_polarisability_Å3_per_formula_unit": 34.3, "electronic_permittivity_tensor": [[7.98, 0, 0], [0, 7.98, 0], [0, 0, 7.98]], "born_charges_e": [{"site": "Cu", "mean": 0.2, "tensor": [[0.27, 0, 0], [0, 0.17, 0], [0, 0, 0.17]]}, {"site": "Ta", "mean": 1.45}, {"site": "Te", "mean": -0.51, "tensor": [[-0.51, -0.56, -0.56], [-0.56, -0.51, -0.56], [-0.56, -0.56, -0.51]]}]}, "structure": {"cell": {"a": 5.902}, "sites": [["Cu", "3c", 0, 0.5, 0.5], ["Ta", "1b", 0.5, 0.5, 0.5], ["Te", "4e", 0.2408, 0.2408, 0.2408]], "relaxed_in": "r²SCAN+rVV10", "starting_structure": "a calculated one from the Materials Project"}, "ground_state": {"method": "r²SCAN+rVV10", "program": "dft", "energy_above_hull_meV_per_atom": 0, "magnetic_order": "none"}, "notes_on_the_results": {"notes": ["Where the gap without exact exchange is narrow or closed, as it is here, HSE06's electronic permittivity can be far off."]}, "run_times": {"this_property": ["HSE06 single point (8 atoms, 3×3×3 k-mesh): 19 s on 16 vCPUs (Intel Xeon).", "HSE06 DFPT permittivity and Born charges with their ground state (8 atoms, 3×3×3 k-mesh, 8×8×8 k-mesh for the field's response in a reduced basis, 2×2×2 k-mesh for the exact exchange in that response): 8.1 min on 16 vCPUs (AMD EPYC).", "Together these used 2.2 vCPU-hours."]}}